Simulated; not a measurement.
{"formula": "BaYCuTeS2", "space_group": "Cmcm", "property": "band gap under pressure", "method": {"name": "r²SCAN+rVV10, from cells of slightly less and more volume with the shape and atoms relaxed, at 0 K", "program": "dft", "known_error": "In our tests of r²SCAN on nine mostly stiff crystals without moments, the gap's dE/d ln V was on average 1.0 eV from the measured one and its dE/dP 7 meV per GPa, though a soft crystal's error per GPa can be many times that."}, "notes": ["The slopes leave out spin–orbit coupling, which can change them.", "The remaining notes are on the crystal's structure and ground state.", "r²SCAN+rVV10 puts Cu's and Ag's filled d levels too high, so such a compound's gap is typically 0.6 to 1.1 eV too narrow, and can close."], "caution": "Some of these results are doubtful; see the notes after them.", "structure": {"cell": {"a": 4.093, "b": 14.381, "c": 10.97}, "sites": [["Ba", "4c", 0, 0.2197, 0.25], ["Y", "4a", 0, 0, 0], ["Cu", "4c", 0, 0.5239, 0.25], ["Te", "4c", 0, 0.9099, 0.25], ["S", "8f", 0, 0.3838, 0.5758]], "relaxed_in": "r²SCAN+rVV10", "starting_structure": "a calculated one from the Open Quantum Materials Database"}, "values": {"gap_slope_with_pressure_meV_per_GPa": 13.5, "gap_slope_with_log_volume_eV": -0.57, "least_direct_gap_slope_with_log_volume_eV": -0.88, "hydrostatic_bulk_modulus_GPa": 42.7}, "ground_state": {"method": "r²SCAN+rVV10", "program": "dft", "energy_above_hull_meV_per_atom": 66, "band_gap_eV": 0.9, "band_gap_with_spin_orbit_eV": 0.85, "magnetic_order": "none"}, "notes_on_the_results": {"notes": ["With 2% less and more volume (steps of 0.02 in ln V), and the shape and atoms relaxed, the pressure changes by +0.89 and −0.82 GPa, which is a bulk modulus of 42.7 GPa. Each 1% of volume changes a by 0.19%, b by 0.45% and c by 0.36%.", "The r²SCAN+rVV10 gap changes by +10 meV when squeezed and by −13 meV when stretched, so dE/d ln V is −0.57 eV and dE/dP is 13.5 meV per GPa.", "The least direct gap changes by +17 meV when squeezed and by −19 meV when stretched, so its dE/d ln V is −0.88 eV and its dE/dP is 20.7 meV per GPa.", "In this method a strain lowers the structure's energy, so it is mechanically unstable, and these results are for it with its symmetry kept.", "A slope of under 1 eV in the volume is within the method's error, so even its sign is unsure."]}, "run_times": {"this_property": ["r²SCAN+rVV10 relaxation in a fixed cell, 6 runs (12 atoms, 144 k-points): from 5 s (1 step) to 22 s (5 steps) on 16 vCPUs (AMD EPYC), summing to 1.7 min.", "r²SCAN+rVV10 single point with band energies, 3 runs (12 atoms, bands at 54 k-points): from 10 s to 11 s (both of those: 80 k-points) on 16 vCPUs (AMD EPYC), summing to 32 s.", "Together these used 35 vCPU-minutes."]}}